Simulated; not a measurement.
{"film": "amorphous InGaZnO₄ (cooled at 270 K/ps)", "defect": "one added O", "series": "Added O atoms in amorphous InGaZnO₄ (cooled at 270 K/ps), from site to site", "method": "Plane-wave PAW DFT in our DFT code, at the one k-point (¼, ¼, ¼) and at the film's own fixed lattice. r²SCAN found the structures, with the middle of a smooth cutoff at 330 eV in the searches and then at 540 eV. HSE06, DD-PBE0 and HISS are single points at those structures, at 510 eV. DD-PBE0 has 1/ε∞ = 0.279 of exact exchange, by the film's calculated ε∞, and HISS is a double range-separated hybrid. An even number of electrons was relaxed without spin, and then tested for a lower magnetic state in r²SCAN, but in the hybrids only at a peroxide's saddles with a narrow gap. \"HSE06, relaxed\" is no single point, but has each structure converged again in HSE06. At each charge DFT relaxed starting structures about the site. Where a first round of those gave a form of the wanted sort, with an even number of electrons, a learned potential proposed more. The lowest form of that sort was taken, which needn't be the lowest in the cell. Where hops were searched, it then settled, step by step, into any lower minimum that it reaches with its charge kept, either over less than 0.2 eV or, if that minimum is no hop away, by a way no higher than its lowest hop. The film wasn't annealed about it. At −2 the added O is an oxide ion like the rest, and is taken to be the one that is left over when all O are matched to the perfect film's sites by the least movement. At 0 two O are bonded, as a peroxide. The first starts lay within about 3.5 Å of the chosen O, and were followed wherever they relaxed to. The charge −1, which has one hole within 4.2 Å of the added O, was searched from their forms. A single hole counts as trapped if two atoms have at least 0.45 of its spin in r²SCAN, by Hirshfeld's moments. r²SCAN tends to spread a hole, and to distort the film too little about it. It may find none where a hybrid would, and the hybrids' single points may bind one too weakly. That, or a missed form, would make the correlation energy U too low. So a hole was also relaxed in HSE06 directly, with the metals pushed back from one O near the defect, and the spin set there. It began from r²SCAN's lowest minimum, or from the form with no hole, and r²SCAN's starts may include its result. In \"HSE06, relaxed\", levels and comparisons between sites take the lower of the two forms, unless that hole went over 4.2 Å away. Where it's over 0.1 eV the lower, those comparisons leave out the other methods' values that involve this charge, as a film's means always do. They leave out those values in every method where HSE06's hole didn't stay at the defect, and r²SCAN's lies over 0.2 eV above one that spread or went elsewhere. A formation energy has the Fermi level at the same method's conduction edge, counts O from ½O₂ at rest, and has Kumagai and Oba's correction for a charge's images. A level (q/q′) is the Fermi level at which those charges' lowest forms tie. Unless they say otherwise, levels are counted from the same method's conduction edge in the perfect cell, with its atoms at rest, so a positive one is in the band. The valence edge is that cell's highest filled level, and a level under it means that the holes would rather be in the band. Two charges' forms may lie at different places, and what is calculated from both then includes the energy of that move. The edges are from a 2×2×2 mesh through Γ. Electrons that spread over more than a quarter of the atoms are the band's, and give no value. Atoms' charges and spins, lengths and harmonic wavenumbers are r²SCAN's, the last with all but the defect's own atoms held. A free energy adds the ideal gases, those atoms' modes and an O₂'s spin states, less the chosen O's three modes for each O of the film that those atoms include or replace, and no other change in the film's vibrations or edges. To see whether the glass itself had relaxed, each of r²SCAN's forms was undone and relaxed, which can miss a gain. A form one hop away wasn't, and may include one. It's the end of a hop that was recorded, and others may end lower. In, Ga and Zn count as bonded to O, F or N within 2.65, 2.35 and 2.5 Å, and to Cl within 0.35 more. Two anions are bonded within 2.1 Å, or 2.3 with Cl. A metal's count of O leaves out an added O₂. Its bond to O is broken or made if it passes that length by 0.15 Å on both sides. Coordinates are in Å from the middle of the defect's anions, or from the O that has most of a lone hole, as are a form's distances to the chosen site and to other forms. The film's change leaves out any atom that is added or taken out, with its bonds.", "film's_making": "The film is modelled by 8 cubic, periodic and stoichiometric cells of 168 atoms, with no surface and no hydrogen of their own. A learned potential cooled each from a melt, at 270 K/ps from 1,900 to 700 K, at no pressure. r²SCAN relaxed the cells to zero pressure, though a cube keeps a shear stress of about 1 GPa, and aged them: it put a vacancy (neutral, and +2) or a proton at each O, or a hydride beside each metal atom, relaxed, undid that and relaxed again, and kept any form that was over 0.04 eV lower with no O–O or metal–metal bond. A wider search can still find lower ones. A sputtered or ALD film isn't made so, and its structure may differ.", "known_errors": "At 30 sites of ten such defects in three compositions, r²SCAN's search was repeated with up to twice the starts and other random shakes. Of their 55 forms, 51 kept their energy within 0.05 eV. The other four differed by 0.3 to 0.5 eV (20 to 35% of r²SCAN's mean gap), two each way, so a search can miss a lower form. In cells four times as large, relaxed again in r²SCAN at the lower cutoff and with no new search, 55 formation energies moved by 0.13 eV, and 39 levels by 0.12 (root mean squares; both about 9% of that gap). Those of charged added O, of two holes and of two trapped electrons moved by up to 0.5. At the same structures, 16 r²SCAN levels differed in VASP by 0.04 eV, and 47 formation energies by 0.08 (root mean squares; 3 and 6% of that gap). From each method's conduction edge, 27 two-electron levels of added O, and of N, F or Cl in an O's place, lay on average 0.60 eV higher in r²SCAN than in the RPA with G₀W₀'s edge, and 0.42 higher in HSE06 (20 and 14% of G₀W₀'s gap). DD-PBE0's and HISS's differed from the RPA's by 2 and 4% of it (root mean squares).", "lab_check": "No energy or level of this defect in an amorphous film was compared with a measurement, so those and their trends with composition are unchecked. We found no sound measured energy of a peroxide of In, Ga or Zn. In crystals, the enthalpies of making Li₂O₂, SrO₂ and BaO₂ from their metals' oxides and O₂ were compared with measured ones, at 298 K and with r²SCAN's harmonic modes. HSE06's were too high by 0.29 eV for each added O (a root mean square; 49% of their size), which misses our bar of 0.2 eV, DD-PBE0's by 49%, HISS's by 41% and r²SCAN's by 27%. HSE06's changes between metals were off by 17% of the measured changes, within our bar of 50%. HSE06's gap of amorphous InGaZnO₄ is 21% under measured ones, and DD-PBE0's and HISS's are 8 to 9% over.", "cell": {"atoms": "In24 Ga24 Zn24 O96", "side_Å": 12.87, "film's_density_g/cm³": 5.75}, "site": "cell 4, site 121, an O that was chosen at random, apart from its cell's others, though its defect then led to a lower form of the cell", "cell's_gap_eV": {"r²SCAN": 1.41, "HSE06": 2.53, "DD-PBE0": 3.5, "HISS": 3.42, "HSE06, relaxed": 2.58}, "calculated_static_permittivity_in_the_correction": 12.3, "charges": [{"charge": "0", "starting_structures": "48", "it_is": "a peroxide ion", "bonds": ["O–O at 1.475 Å"], "its_anions": [{"atom": "O", "its_metals_(and_how_many_O_each_has)": "Ga at 1.95 Å (5 O), Zn at 2.02 Å (5 O)", "Bader_charge_e": -0.71}, {"atom": "O", "its_metals_(and_how_many_O_each_has)": "Zn at 1.95 Å (4 O), In at 2.15 Å (5 O)", "Bader_charge_e": -0.68}], "from_the_chosen_site_Å": 2.76, "film's_change": {"furthest_move": "O by 0.64 Å", "move_over_0.5_Å": "1 O", "bonds_broken": "1 Ga–O and 1 Zn–O", "bonds_made": "1 Zn–O"}, "atoms_within_3.5_Å_xyz": "O 0.05 -0.43 -0.60; O -0.05 0.43 0.60; Ga -0.78 -2.12 -0.07; Zn -1.39 0.44 -1.73; Zn 1.42 1.71 0.62; In 0.74 -0.51 2.37; O 1.78 1.56 -1.45; O 0.36 -2.38 1.42; O -1.79 -1.81 -1.65; Zn 1.62 0.08 -2.70; O -2.28 -2.03 1.08; O -3.16 0.62 -0.84; O 1.92 1.22 2.52; O -0.18 0.02 -3.46", "its_own_atoms'_wavenumbers_cm⁻¹": [910, 507, 438, 399, 331, 158], "formation_energy_eV": {"r²SCAN": 0.56, "HSE06": 0.66, "DD-PBE0": 0.63, "HISS": 0.51, "HSE06, relaxed": 0.65}, "to_add_for_a_free_energy_eV": {"against": "0.2 bar of O₂"}}, {"charge": "−1", "starting_structures": "8, of which 6 spread the hole over many atoms", "its_anions": [{"atom": "O", "its_metals_(and_how_many_O_each_has)": "Zn at 1.96 Å (4 O), Ga at 1.98 Å (6 O)", "Bader_charge_e": -0.89, "spin": 0.68}], "atoms_with_at_least_0.1_of_the_hole's_spin": [{"atom": "O", "its_metals_(and_how_many_O_each_has)": "Zn at 1.96 Å (4 O), Ga at 1.98 Å (6 O)", "Bader_charge_e": -0.89, "spin": 0.68, "is_the_defect's_own_atom": true}, {"atom": "O", "its_metals_(and_how_many_O_each_has)": "Zn at 1.97 Å (4 O), Zn at 2.04 Å (4 O), Ga at 2.12 Å (6 O), In at 2.24 Å (5 O)", "Bader_charge_e": -1.21, "spin": 0.2, "from_the_first_Å": 2.44, "is_the_defect's_own_atom": false}], "from_the_chosen_site_Å": 2.8, "film's_change": {"furthest_move": "Zn by 0.54 Å", "move_over_0.5_Å": "1 Zn"}, "atoms_within_3.5_Å_xyz": "O 0.00 0.00 0.00; Zn 0.51 1.26 -1.42; Ga -1.63 -0.56 0.97; O -1.33 1.50 1.40; Ga 0.27 -2.38 -0.69; O 0.86 -1.33 -2.06; O -1.28 -2.48 0.34; O -2.79 -0.17 -0.50; O -0.73 -1.03 2.57; O 1.53 -2.51 0.68; O 0.59 2.95 -0.34; O -1.19 1.48 -2.46; Zn -2.47 1.90 -0.25; Zn 2.85 -1.18 1.34; Zn -0.09 3.01 1.59; Zn 2.73 -0.57 -2.08", "formation_energy_eV": {"r²SCAN": -0.14, "HSE06": 0.05, "DD-PBE0": -0.39, "HISS": -0.5, "HSE06, relaxed": 0.02}, "of_which_the_images'_correction_in_r²SCAN_eV": 0.13, "the_hole_as_it_relaxed_in_HSE06_directly,_with_that_method's_lengths_and_spins": {"its_anions": [{"atom": "O", "its_metals_(and_how_many_O_each_has)": "Ga at 1.89 Å (6 O), Zn at 1.89 Å (4 O), Ga at 1.90 Å (5 O)"}], "atoms_with_at_least_0.1_of_the_hole's_spin": [{"atom": "O", "its_metals_(and_how_many_O_each_has)": "Zn at 2.01 Å (4 O), Zn at 2.11 Å (5 O), In at 2.20 Å (6 O)", "spin": 0.79, "is_the_defect's_own_atom": false}], "from_the_chosen_site_Å": 2.73, "from_the_other_charges'_forms_Å": {"0": 2.4, "−2": 0.1}, "film's_change": {"furthest_move": "Zn by 0.81 Å", "move_over_0.5_Å": "1 Zn, 2 O, 1 In and 1 Ga", "bonds_broken": "2 In–O and 2 Ga–O", "bonds_made": "1 In–O and 1 Ga–O"}, "formation_energy_eV": {"HSE06, relaxed": 0.27}}}, {"charge": "−2", "starting_structures": "39", "it_is": "an oxide ion", "its_anions": [{"atom": "O", "its_metals_(and_how_many_O_each_has)": "Ga at 1.89 Å (6 O), Ga at 1.91 Å (5 O), Zn at 1.94 Å (4 O)", "Bader_charge_e": -1.32}], "from_the_chosen_site_Å": 2.78, "film's_change": {"furthest_move": "O by 0.70 Å", "move_over_0.5_Å": "1 O and 1 Zn", "bonds_made": "1 Ga–O"}, "atoms_within_3.5_Å_xyz": "O 0.00 0.00 0.00; Ga -1.49 -0.20 1.15; Ga 0.29 -1.83 -0.48; Zn 0.53 1.47 -1.15; O -1.27 -2.23 0.62; O 1.12 -1.31 -2.06; O -2.79 0.21 -0.23; O -1.37 1.82 1.71; O 1.56 -2.24 0.89; O -0.73 -0.70 2.80; O -1.09 1.76 -2.31; O 0.59 3.20 -0.11; Zn 2.86 -0.91 1.55; Zn -2.53 2.24 0.16; Zn 2.78 -0.32 -1.95; O 2.08 1.50 -2.36", "its_own_atoms'_wavenumbers_cm⁻¹": [615, 545, 264], "formation_energy_eV": {"r²SCAN": -1.18, "HSE06": -1.32, "DD-PBE0": -2.17, "HISS": -2.26, "HSE06, relaxed": -1.38}, "of_which_the_images'_correction_in_r²SCAN_eV": 0.5, "to_add_for_a_free_energy_eV": {"against": "0.2 bar of O₂", "100 °C": 0.39}}], "between_the_charges'_forms_in_r²SCAN_Å": {"0 and −1": 2.1, "0 and −2": 2.5, "−1 and −2": 0.4}, "levels_from_the_conduction_edge_eV": {"(0/−2)": {"r²SCAN": -0.87, "HSE06": -0.99, "DD-PBE0": -1.4, "HISS": -1.39, "HSE06, relaxed": -1.02}, "(0/−1)": {"r²SCAN": -0.7, "HSE06": -0.62, "DD-PBE0": -1.02, "HISS": -1.0, "HSE06, relaxed": -0.64}, "(−1/−2)": {"r²SCAN": -1.04, "HSE06": -1.36, "DD-PBE0": -1.78, "HISS": -1.77, "HSE06, relaxed": -1.4}}, "those_levels_over_the_valence_edge_eV": {"(0/−2)": {"r²SCAN": 0.54, "HSE06": 1.54, "DD-PBE0": 2.1, "HISS": 2.04, "HSE06, relaxed": 1.56}, "(0/−1)": {"r²SCAN": 0.72, "HSE06": 1.91, "DD-PBE0": 2.48, "HISS": 2.42, "HSE06, relaxed": 1.94}, "(−1/−2)": {"r²SCAN": 0.37, "HSE06": 1.16, "DD-PBE0": 1.72, "HISS": 1.66, "HSE06, relaxed": 1.18}}, "correlation_energy_U,_the_second_electron's_level_less_the_first's_eV": {"r²SCAN": -0.34, "HSE06": -0.75, "DD-PBE0": -0.75, "HISS": -0.76, "HSE06, relaxed": -0.76}, "stablest_of_these_charges_at_the_conduction_edge,_before_any_hop": {"r²SCAN": "−2", "HSE06": "−2", "DD-PBE0": "−2", "HISS": "−2", "HSE06, relaxed": "−2"}, "those_methods_agree_on_it": true, "notes": ["Adding this defect and undoing it lowered the cell by 0.19 eV in r²SCAN, so the search began again from the lower cell, in which the chosen O may have moved, and all values are counted from that."], "note_on_the_runs": "A run of rough relaxations has up to four, with the time of all and the steps of the longest.", "run_times": ["rough r²SCAN relaxations of a search, in our DFT code, 63 runs (168 to 169 atoms): 63 to 3,532 s each on 4 vCPUs (AMD EPYC, Intel Xeon).", "relaxations with a learned potential, and not DFT, 4 runs (169 atoms): 5 to 8 s each on one shared H100.", "r²SCAN relaxation and single point, in our DFT code, 4 runs (168 to 169 atoms): 190 to 771 s each on 8 vCPUs (AMD EPYC, Intel Xeon).", "single points in HSE06, DD-PBE0, HISS, with the search for lower states, in our DFT code, 4 runs (168 to 169 atoms): 40 to 114 s each on one H100.", "HSE06 relaxation and single point, in our DFT code, 5 runs (168 to 169 atoms): 23 to 84 s each on one H100.", "r²SCAN force constants by finite differences, in our DFT code, 3 runs (168 to 169 atoms): 167 to 475 s each on 8 vCPUs (AMD EPYC, Intel Xeon).", "the molecule O₂ in each method, in our DFT code (2 atoms): 69 s on one H200.", "rough r²SCAN relaxations of a search, in our DFT code (168 atoms): 53 s on 8 vCPUs (AMD EPYC).", "single points in r²SCAN, HSE06, DD-PBE0, HISS, with the search for lower states, in our DFT code (168 atoms): 135 s on one H100.", "single points in HSE06, with the search for lower states, in our DFT code (168 atoms): 46 s on one H100.", "r²SCAN relaxation and single point, in our DFT code (168 atoms): 19 s on one H200."]}